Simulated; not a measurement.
{"formula": "LaAuGa3", "space_group": "Cmcm", "property": "orbital make-up of the electronic states", "method": {"name": "r²SCAN, with Löwdin's projections of the states", "program": "our DFT code", "known_error": "In our tests on 61 crystals, our DFT code and VASP agreed within 0.05 eV on a centre and 1 point on a share nine times in ten, but another choice of orbitals often changes a share by 10 to 60% of itself, and typically moves a centre by 0.1 eV, or by 0.3 for an early metal's d and 0.7 for a metal's p."}, "notes": ["Our DFT code projects the states on free atoms' orbitals, made orthogonal by Löwdin's method, and our own script averages over energy, so counts and shares are approximate.", "A shell's centre is the mean energy of the middle 80% of its filled states, over all its element's atoms, and its marks are the means around their 10% and 90% points. Its count includes its share of the bonds, so a formally empty shell has one too.", "Energies are from the Fermi level, and states are counted down to −12 eV, or −17 for La 5d, Ga 4s and Ga 4p. A shell may have gaps between its marks, so its centre is a mean and needn't be a level. Weight in a distant band can pull a mark far out, and the centre too.", "Densities of states are of both spins, and are converged to about 5%, except beside narrow peaks and in dips. Those at the Fermi level are averaged over about 0.1 eV, so beside a steep edge they take in its tail.", "The rest of the states lies in shells that aren't named, such as most elements' outer s, or in no orbital, as between the atoms. Most metals' empty p shells aren't projected on, so their neighbours' counts and shares take in part of that weight.", "The d shell of La is wide enough to take in part of the neighbours' states, so its weight in the filled states and at the Fermi level can be too high.", "The f shell of La is empty in the free atom, so its count is mixed in from other states, and its weight in the filled states and at the Fermi level depends much on the projection.", "These states are calculated without spin–orbit coupling, which would split Au 5d."], "values": {"filled_shells": {"La 5d": {"electrons_per_atom": 2.1, "centre_eV": -2.52, "lower_mark_eV": -7.2, "upper_mark_eV": -0.4}, "La 4f": {"electrons_per_atom": 0.2, "centre_eV": -1.72, "lower_mark_eV": -5.6, "upper_mark_eV": -0.2}, "Au 5d": {"electrons_per_atom": 9.5, "centre_eV": -5.46, "lower_mark_eV": -6.6, "upper_mark_eV": -4.1}, "Ga 4s": {"electrons_per_atom": 1.1, "centre_eV": -6.64, "lower_mark_eV": -9.9, "upper_mark_eV": -2.1}, "Ga 4p": {"electrons_per_atom": 2.1, "centre_eV": -3.46, "lower_mark_eV": -8.1, "upper_mark_eV": -0.8}}, "states_at_the_fermi_level_per_eV_per_atom": 0.36, "mean_states_per_eV_per_atom_in_ranges_from_the_fermi_level": {"−1.5 to 0 eV": 0.41, "−0.3 to 0 eV": 0.35, "0 to 0.3 eV": 0.34, "0 to 1.5 eV": 0.37}, "shares_at_the_fermi_level_percent": {"Ga 4p": 41, "La 5d": 32, "Ga 4s": 9, "La 4f": 6, "Au 5d": 6, "the rest": 6}, "states_at_the_fermi_level_per_eV_per_atom_of_its_element": {"La 5d": 0.57, "La 4f": 0.11, "Au 5d": 0.099, "Ga 4s": 0.053, "Ga 4p": 0.25}}, "structure": {"cell": {"a": 6.218, "b": 10.628, "c": 6.204}, "sites": [["La", "4c", 0, 0.2437, 0.25], ["Au", "4c", 0, 0.8774, 0.25], ["Ga", "4c", 0, 0.6401, 0.25], ["Ga", "8e", 0.2623, 0, 0]], "relaxed_in": "r²SCAN", "starting_structure": "a calculated one from the Alexandria database"}, "ground_state": {"method": "r²SCAN", "program": "our DFT code", "energy_above_hull_meV_per_atom": 0, "magnetic_order": "none"}, "notes_on_the_results": {"notes": ["Within 1.5 eV of the Fermi level the density of states, per eV and atom and averaged over about 0.1 eV, is highest (0.86) at the upper end of that range. Within 1.5 eV of the Fermi level it is lowest (0.20) at +0.50 eV."]}, "run_times": {"this_property": ["Our DFT code, r²SCAN single point with density of states (10 atoms, 294 k-points, 1,584-point k-mesh for the density of states): 32 s on 16 vCPUs (AMD EPYC)."]}}